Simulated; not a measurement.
{"formula": "ScZrCoRh", "space_group": "F-43m", "property": "relaxed structure and formation energy", "method": {"name": "r²SCAN", "program": "dft", "known_error": "On magnetic metals in our tests, it missed measured formation enthalpies by 0.08 eV per atom and volumes by 2% on average. Its competing phases and elements may have used any of our builds. Put on one zero, their energies agreed within 0.13 meV per atom in nine of ten, but about one magnetic run in fifty ended in another state."}, "notes": ["A learned potential took the relaxation's first steps, and DFT finished it. No distortion of lower symmetry was looked for, except any that an order of spins or orbitals brings, so the crystal may be unstable against one.", "The hull is built from a list of measured and predicted phases of these elements, in the same method. Most of those were relaxed by a learned potential and then loosely by DFT, which in a few left the potential's cell as it was.", "In our tests the cohesive energies of 22 transition metals missed by 0.4 eV per atom on average, and a compound carries its elements' errors in proportion.", "The states at the Fermi level are averaged over about 0.1 eV.", "Our list of phases has no other structure of this formula, so none was compared.", "r²SCAN puts the magnetic metals Cr, Fe and Co too low in energy beside many of their compounds, so one that has been made can seem unstable, most of all where that element is among its competing phases. In our tests, the formation energies of CoSb, Co₂P, Zr₂Co, HfCo₂, FeGe, FeSi and Cr₃Si lay about 0.1 to 0.2 eV per atom above measured ones, but those of Pt's alloys with Cr or Fe (CrPt₃, FePt, FePt₃ and Fe₃Pt) lay about as far below.", "r²SCAN can give a metal moments that are too large, or that the real one lacks, and can choose the wrong order."], "values": {"formation_energy_eV_per_atom": -0.639, "energy_above_hull_meV_per_atom": 57, "cohesive_energy_eV_per_atom": 5.61, "band_gap_eV": 0.0, "states_at_fermi_level_per_eV_per_atom": 0.37, "unenhanced_sommerfeld_coefficient_mJ_per_K2_per_mol_of_atoms": 0.87, "density_g_per_cm3": 7.38, "volume_Å3_per_atom": 16.75, "magnetic_order": "ferromagnetic", "kind_of_order_is_decided_in_this_method": true, "net_moment_μB_per_formula_unit": 1.05, "dimensions_of_bonding": 3, "is_polar": false, "nearest_neighbours_Å": {"Sc–Co": 2.79, "Zr–Co": 2.79, "Zr–Rh": 2.79}, "neighbours": {"Sc": "4 Co at 2.79 Å, 4 Rh at 2.79 Å and 6 Zr at 3.22 Å", "Zr": "4 Co at 2.79 Å, 4 Rh at 2.79 Å and 6 Sc at 3.22 Å", "Co": "4 Sc at 2.79 Å, 4 Zr at 2.79 Å and 6 Rh at 3.22 Å", "Rh": "4 Zr at 2.79 Å, 4 Sc at 2.79 Å and 6 Co at 3.22 Å"}, "lowest_mixture_of_other_formulas": [{"formula": "ZrCo", "space_group": "Pm-3m", "share_of_atoms": 0.5, "formation_energy_eV_per_atom": -0.318, "structure_is_from": "the Materials Project"}, {"formula": "ScRh", "space_group": "Pm-3m", "share_of_atoms": 0.5, "formation_energy_eV_per_atom": -1.075, "structure_is_from": "the Materials Project"}], "energy_above_that_mixture_meV_per_atom": 57}, "structure": {"cell": {"a": 6.448}, "sites": [["Sc", "4a", 0, 0, 0], ["Zr", "4b", 0.5, 0.5, 0.5], ["Co", "4c", 0.25, 0.25, 0.25], ["Rh", "4d", 0.75, 0.75, 0.75]], "relaxed_in": "r²SCAN", "before_relaxation": {"source": "a calculated one from the Alexandria database", "space_group": "F-43m", "cell": {"a": 6.439}, "sites": [["Sc", "4a", 0, 0, 0], ["Zr", "4b", 0.5, 0.5, 0.5], ["Co", "4c", 0.25, 0.25, 0.25], ["Rh", "4d", 0.75, 0.75, 0.75]]}}, "notes_on_the_results": {"notes": ["The formation energy is relative to hcp Sc (ferromagnetic in r²SCAN, unlike the real metal; the moments lower that metal by about 40 meV per Sc atom), ω-Zr (lower in r²SCAN than its usual form), ferromagnetic fcc Co (lower in r²SCAN than its usual form) and fcc Rh."]}, "run_times": {"relaxation_and_ground_state": ["The learned potential PET-OMat, first guess at the structure, which DFT may not use (4 atoms): 8 s on 4 vCPUs (AMD EPYC).", "r²SCAN single point, 8 runs: from 5 s (4 atoms, 8×8×8 k-mesh, light settings) to 46 s (16 atoms, 128 k-points, spin-polarised, light settings) on 4 vCPUs (Intel Xeon), summing to 2.5 min.", "r²SCAN single point (8 atoms, 1,728 k-points, spin-polarised): 20 s on 16 vCPUs (AMD EPYC).", "r²SCAN relaxation (4 atoms, 8×8×8 k-mesh, spin-polarised, 4 steps): 13 s on 4 vCPUs (Intel Xeon).", "r²SCAN relaxation, 3 runs (spin-polarised, 4 steps): from 14 s (4 atoms, 15×15×15 k-mesh) to 26 s (8 atoms, 1,728 k-points) on 16 vCPUs, summing to 56 s.", "r²SCAN single point (8 atoms, 640 k-points, spin-polarised): 37 s on 16 vCPUs (AMD EPYC).", "r²SCAN relaxation (8 atoms, 640 k-points, spin-polarised, 4 steps): 3.1 min on 16 vCPUs (Intel Xeon).", "r²SCAN single point with band energies (4 atoms, 3,456 k-points, bands at 132 k-points, spin-polarised): 34 s on 4 vCPUs (Intel Xeon).", "Together these used 94 vCPU-minutes."]}}